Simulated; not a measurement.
{"formula": "Tl3Ce2CrSe6", "space_group": "C2/m", "property": "plasma frequency and Fermi velocity", "method": {"name": "r²SCAN+rVV10", "program": "The DFT code and BoltzTraP2 26.3.1", "known_error": "In our tests on 28 metals, its plasma frequencies missed the measured ones by 13% in the median and were mostly too high, most of all in the magnets Fe and FeSn, at 1.7 and 2.6 times the measured."}, "notes": ["BoltzTraP2 interpolated the bands from 504 irreducible k-points. The sums over the Fermi surface are at 300 K, without spin–orbit coupling. The plasma frequency is Drude's, unscreened. All electrons are taken to have one mean free path λ, which isn't calculated. Correlations that make electrons heavier are left out.", "These are the figures of the magnetic order that is given, and can change much with that order.", "Where Ce's 4f states lie at the Fermi level, their correlation can make the real velocity and plasma frequency far lower.", "The remaining notes are on the crystal's structure and ground state.", "r²SCAN leaves the 4f electron of trivalent Ce at the Fermi level, which can make an insulator a metal. A partly filled 4f shell has several states in r²SCAN, and a calculation can end in one that is up to 0.1 eV per atom above the lowest.", "Without a U, r²SCAN+rVV10 can turn an insulating sulfide or selenide with moments into a metal, as r²SCAN did GaV₄S₈ in our tests, though most such metals had no gap in HSE06 either.", "r²SCAN+rVV10 can give a metal moments that are too large, or that the real one lacks, and can choose the wrong order."], "caution": "Some of these results are doubtful; see the notes after them.", "structure": {"cell": {"a": 7.191, "b": 12.387, "c": 7.97, "beta": 107.31}, "sites": [["Tl", "2a", 0, 0, 0], ["Tl", "4g", 0, 0.3233, 0], ["Ce", "4h", 0, 0.1653, 0.5], ["Cr", "2d", 0, 0.5, 0.5], ["Se", "4i", 0.2697, 0, 0.7132], ["Se", "8j", 0.215, 0.3505, 0.6981]], "relaxed_in": "r²SCAN+rVV10", "starting_structure": "a calculated one from the Alexandria database"}, "values": {"plasma_frequency_eV": 0.78, "rms_fermi_velocity_1e5_m_per_s": 1.14, "resistivity_times_mean_free_path_1e-16_ohm_m2": 156, "lowest_plasma_frequency_eV": 0.26, "highest_plasma_frequency_eV": 1.29, "resistivity_times_mean_free_path_along_best_axis_1e-16_ohm_m2": 64.6, "resistivity_times_mean_free_path_along_worst_axis_1e-16_ohm_m2": 634, "spin_polarisation_of_current_percent": 100}, "ground_state": {"method": "r²SCAN+rVV10", "program": "dft", "energy_above_hull_meV_per_atom": 61, "magnetic_order": "ferromagnetic", "kind_of_order_is_decided_in_this_method": false}, "notes_on_the_results": {"notes": ["The plasma frequency is 1.29 eV along [10−1], 0.28 at 6° from [101] and 0.26 along b, with a root mean square of 0.78.", "The resistivity times λ is 64.6 × 10⁻¹⁶ Ω m² at 2° from [10−1], 457 along b and 634 at 4° from [101], with a harmonic mean of 156.", "The mean plasma frequency is 0.78 eV for the majority spin and 0.00 eV for the minority spin, which add in squares. In these sums the two spins have 0.50 and 0.00 states per eV and atom. With one relaxation time, the current's spin polarisation is 100%, in favour of the majority spin.", "Its free electrons move almost only along one direction. Such a metal often opens a gap by a Peierls distortion, which needs a larger cell or less symmetry than the relaxation allows.", "The remaining notes are on the crystal's structure and ground state.", "The magnetic order is undecided, since the lowest states are too close to rank with confidence."]}, "run_times": {"this_property": ["r²SCAN+rVV10 single point with band energies, 5 runs (12 atoms, 320 k-points, spin-polarised): from 80 s (bands at 72 k-points) to 4.6 min (bands at 320 k-points) on 16 vCPUs, summing to 17 min.", "BoltzTraP2, band interpolation and Boltzmann transport, 3 runs (12 atoms): from 3 s (5 bands, 185 irreducible k-points) to 4 s (4 bands, 72 irreducible k-points) on 4 vCPUs, summing to 10 s.", "Together these used 4.4 vCPU-hours."]}}